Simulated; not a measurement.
{"formula": "Sc2Ir4GaSi3", "space_group": "P-4m2", "property": "plasma frequency and Fermi velocity", "method": {"name": "r²SCAN", "program": "The DFT code and BoltzTraP2 26.3.1", "known_error": "In our tests on 28 metals, its plasma frequencies missed the measured ones by 13% in the median and were mostly too high, most of all in the magnets Fe and FeSn, at 1.7 and 2.6 times the measured."}, "notes": ["BoltzTraP2 interpolated the bands from 315 irreducible k-points. The sums over the Fermi surface are at 300 K, without spin–orbit coupling. The plasma frequency is Drude's, unscreened. All electrons are taken to have one mean free path λ, which isn't calculated. Correlations that make electrons heavier are left out."], "values": {"plasma_frequency_eV": 3.85, "rms_fermi_velocity_1e5_m_per_s": 3.97, "resistivity_times_mean_free_path_1e-16_ohm_m2": 14.5, "lowest_plasma_frequency_eV": 3.05, "highest_plasma_frequency_eV": 4.19, "resistivity_times_mean_free_path_along_best_axis_1e-16_ohm_m2": 12.9, "resistivity_times_mean_free_path_along_worst_axis_1e-16_ohm_m2": 19.3}, "structure": {"cell": {"a": 4.026, "c": 9.904}, "sites": [["Sc", "2g", 0, 0.5, 0.248], ["Ir", "1a", 0, 0, 0], ["Ir", "1b", 0.5, 0.5, 0], ["Ir", "2g", 0, 0.5, 0.6396], ["Ga", "1c", 0.5, 0.5, 0.5], ["Si", "1d", 0, 0, 0.5], ["Si", "2g", 0, 0.5, 0.8704]], "relaxed_in": "r²SCAN", "starting_structure": "a calculated one from the Alexandria database"}, "ground_state": {"method": "r²SCAN", "program": "dft", "energy_above_hull_meV_per_atom": 73, "magnetic_order": "none"}, "notes_on_the_results": {"notes": ["The plasma frequency is 4.19 eV in the ab plane and 3.05 along c, with a root mean square of 3.85. On their own k-mesh, these sums have 0.58 states per eV and atom at the Fermi level.", "The resistivity times λ is 12.9 × 10⁻¹⁶ Ω m² in the ab plane and 19.3 along c, with a harmonic mean of 14.5."]}, "run_times": {"this_property": ["r²SCAN single point with band energies (10 atoms, 294 k-points, bands at 56 k-points): 23 s on 4 vCPUs (Intel Xeon).", "r²SCAN single point with band energies, 4 runs (10 atoms, 294 k-points): from 9 s (bands at 135 k-points) to 25 s (bands at 320 k-points) on 16 vCPUs (AMD EPYC), summing to 72 s.", "BoltzTraP2, band interpolation and Boltzmann transport, 3 runs (10 atoms, 7 bands): from 3 s (56 irreducible k-points) to 5 s (315 irreducible k-points) on 4 vCPUs (Intel Xeon), summing to 13 s.", "Together these used 22 vCPU-minutes."]}}